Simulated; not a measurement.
{"formula": "Hf3NbC2N2", "space_group": "R-3m", "property": "relaxed structure and formation energy", "method": {"name": "r²SCAN", "program": "dft", "known_error": "On compounds other than oxides and halides in our tests, it missed measured formation enthalpies by 0.06 eV per atom and volumes by 1.6% on average. Its competing phases and elements may have used one too. Put on one zero, their energies agreed within 0.13 meV per atom in nine of ten, but about one magnetic run in fifty ended in another state."}, "notes": ["A learned potential took the relaxation's first steps, and DFT finished it. No distortion of lower symmetry was looked for, except any that an order of spins or orbitals brings, so the crystal may be unstable against one.", "The values with spin–orbit coupling rest on a further run, with no atom moved. All the others leave it out.", "The hull is built from a list of measured and predicted phases of these elements, in the same method. Most of those were relaxed by a learned potential and then loosely by DFT, which in a few left the potential's cell as it was.", "In our tests the cohesive energies of 22 transition metals missed by 0.4 eV per atom on average, and a compound carries its elements' errors in proportion.", "The states at the Fermi level are averaged over about 0.1 eV.", "A label such as Hf1 counts that element's sites, in the structure's order.", "Our list of phases has no other structure of this formula, so none was compared."], "values": {"formation_energy_eV_per_atom": -1.415, "energy_above_hull_meV_per_atom": 14, "cohesive_energy_eV_per_atom": 7.71, "band_gap_eV": 0.0, "states_at_fermi_level_per_eV_per_atom": 0.28, "unenhanced_sommerfeld_coefficient_mJ_per_K2_per_mol_of_atoms": 0.65, "density_g_per_cm3": 12.02, "volume_Å3_per_atom": 11.75, "magnetic_order": "none", "formation_energy_with_spin_orbit_eV_per_atom": -1.411, "band_gap_with_spin_orbit_eV": 0.0, "states_at_fermi_level_with_spin_orbit_per_eV_per_atom": 0.28, "dimensions_of_bonding": 3, "is_polar": false, "nearest_neighbours_Å": {"Hf–C": 2.24, "Hf–N": 2.26, "Nb–C": 2.27}, "neighbours": {"Hf1": "6 N at 2.26 Å and 12 Hf (6 at 3.22 and 6 at 3.27 Å) [HfN₆ octahedron]", "Hf2": "3 C at 2.24 Å, 3 N at 2.33 Å, 3 Nb at 3.16 Å and 9 Hf (6 at 3.22 and 3 at 3.27 Å) [HfC₃N₃ octahedron]", "Nb": "6 C at 2.27 Å, 6 Hf at 3.16 Å and 6 Nb at 3.22 Å [NbC₆ octahedron]", "C": "3 Hf at 2.24 Å and 3 Nb at 2.27 Å", "N": "6 Hf (3 at 2.26 and 3 at 2.33 Å)"}, "lowest_mixture_of_other_formulas": [{"formula": "Hf2CN", "space_group": "I4_1/amd", "share_of_atoms": 0.583, "formation_energy_eV_per_atom": -1.568, "structure_is_from": "our own calculations"}, {"formula": "Nb6C5", "space_group": "C2/m", "share_of_atoms": 0.229, "formation_energy_eV_per_atom": -0.699, "structure_is_from": "the Materials Project"}, {"formula": "Hf3N4", "space_group": "Pnma", "share_of_atoms": 0.109, "formation_energy_eV_per_atom": -1.873, "structure_is_from": "the Materials Project"}, {"formula": "Hf7N8", "space_group": "P-1", "share_of_atoms": 0.078, "formation_energy_eV_per_atom": -1.907, "structure_is_from": "OQMD"}], "energy_above_that_mixture_meV_per_atom": 14}, "structure": {"cell": {"a": 3.218, "c": 31.453}, "sites": [["Hf", "3a", 0, 0, 0], ["Hf", "6c", 0, 0, 0.2479], ["Nb", "3b", 0, 0, 0.5], ["C", "6c", 0, 0, 0.1253], ["N", "6c", 0, 0, 0.374]], "relaxed_in": "r²SCAN", "before_relaxation": {"source": "a calculated one, made by putting other elements into a structure from the Materials Project or the Crystallography Open Database and relaxing it with the learned potential PET-OMat", "space_group": "R-3m", "cell": {"a": 3.223, "c": 31.544}, "sites": [["Hf", "3a", 0, 0, 0], ["Hf", "6c", 0, 0, 0.248], ["Nb", "3b", 0, 0, 0.5], ["C", "6c", 0, 0, 0.1249], ["N", "6c", 0, 0, 0.3741]]}}, "notes_on_the_results": {"notes": ["Through its 6 N, Hf1 shares edges with 12 Hf, and corners with 6 Hf (Hf–N–Hf 177°). Through its 3 C and 3 N, Hf2 shares edges with 9 Hf and 3 Nb, and corners with 3 Hf (Hf–N–Hf 177°) and 3 Nb. Through its 6 C, Nb shares edges with 6 Hf and 6 Nb, and corners with 6 Hf.", "The formation energy is relative to hcp Hf, bcc Nb, graphite and N₂ molecules.", "No lower state came from starting with parallel or opposed spins."]}, "run_times": {"relaxation_and_ground_state": ["r²SCAN single point, 7 runs (8 atoms): from 8 s (512 k-points, light settings) to 14 s (1,024 k-points) on 4 vCPUs (AMD EPYC), summing to 80 s.", "r²SCAN single point, 3 runs (16 atoms, spin-polarised, light settings): from 9 s to 17 s (both of those: 256 k-points) on 16 vCPUs (AMD EPYC), summing to 42 s.", "r²SCAN relaxation (8 atoms, 432 k-points, 6 steps): 14 s on 4 vCPUs (AMD EPYC).", "r²SCAN relaxation (8 atoms, 1,024 k-points, 5 steps): 12 s on 16 vCPUs (AMD EPYC).", "r²SCAN single point with band energies (8 atoms, 432 k-points, bands at 208 k-points): 20 s on 4 vCPUs (AMD EPYC).", "r²SCAN single point with density of states (8 atoms, 196 k-points, 1,568-point k-mesh for the density of states): 12 s on 4 vCPUs (AMD EPYC).", "r²SCAN+SOC single point with density of states (8 atoms, 196 k-points, 1,568-point k-mesh for the density of states): 19 s on 16 vCPUs (AMD EPYC).", "Together these used 28 vCPU-minutes."]}}